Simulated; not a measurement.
{"series": "A radical breaks one of a surface atom's bonds (the etchant: F; the surface: Si₀.₅Ge₀.₅(100)-(2×1), with one F on each dimer atom; the site: 1; the atom's end groups: F; the atom's bonds to the solid: 3; the atom that the radical attacks: the reacting one; the kind of bond: one to the solid)", "what_changes": "the bond", "about": "These values are gathered from the members' own records, and the series may have further members that aren't given here. A pair of members is compared in the methods that have both. The methods disagree on it if two put it in opposite orders, each by more than any stated margin, and it's otherwise too close to tell if one is within that margin. Signs are counted likewise. A percentage is null where the mean size is within the margin. Agreement between methods doesn't show that they're right.", "quantities": [{"quantity": "the reaction energy, in eV", "methods_and_checks": ["Plane-wave PAW DFT on slabs in the DFT code, with no zero-point terms. A learned potential proposed the structures, r²SCAN+rVV10 converged them, and any other method is a single point on those. For five abstractions of H from silanes and germane by H or Br atoms in the gas, whose measured activation energies are 0.03 to 0.22 eV, r²SCAN+rVV10 and HSE06-D3(BJ) gave no barrier, and CCSD(T) on r²SCAN+rVV10's paths was 67% too low, so all missed our mark. The highest step of one atom's removal didn't predict the measured activation energies of eight whole etches of Si and SiO₂, and missed our mark. Three of those, all by halogens or their atoms, had a stage for which no path to a stable product was found, and the other five were off by 0.8 eV on average (about 80%). RPBE has no dispersion term, so can put a state that dispersion binds, as it does a large adsorbed molecule, far too high. The methods' agreement is therefore also counted without it. A value “on a cluster” is a hybrid's on the slab, corrected to the named method on a cluster that is cut from it, and so isn't independent of that hybrid's."], "members": [{"member": "to *Ge (a back bond)", "note": "Its own record lists a doubt.", "r²SCAN+rVV10": -3.14, "HSE06-D3(BJ)": -2.83, "rev-vdW-DF2": -3.36, "RPBE": -2.88, "ωB97M-V on a cluster": -2.97}, {"member": "to *SiF (a dimer bond)", "note": "Its own record lists a doubt. A search for the etchant's first reaction there has a record of its own. One of its states has partly filled levels, and so no true spin state.", "r²SCAN+rVV10": -3.27, "HSE06-D3(BJ)": -3.03, "rev-vdW-DF2": -3.38, "RPBE": -2.84, "ωB97M-V on a cluster": -3.1}], "agreement": {"margin": 0.03, "all methods but RPBE and ωB97M-V on a cluster": {"on_each_member's_sign": {"agree": 2, "disagree": 0}, "on_each_pair's_order": {"agree": 0, "disagree": 0, "too_close_to_tell": 1}}, "all methods": {"on_each_member's_sign": {"agree": 2, "disagree": 0}, "on_each_pair's_order": {"agree": 0, "disagree": 1}}, "HSE06-D3(BJ) against r²SCAN+rVV10": {"on_each_member's_sign": {"agree": 2, "disagree": 0}, "on_each_pair's_order": {"agree": 1, "disagree": 0}, "mean_difference": 0.275, "mean_absolute_difference_as_percent_of_the_mean_size": 8.6, "mean_absolute_difference_in_changes_between_members_as_percent_of_their_mean_size": 53.8}, "rev-vdW-DF2 against r²SCAN+rVV10": {"on_each_member's_sign": {"agree": 2, "disagree": 0}, "on_each_pair's_order": {"agree": 0, "disagree": 0, "too_close_to_tell": 1}, "mean_difference": -0.165, "mean_absolute_difference_as_percent_of_the_mean_size": 5.1, "mean_absolute_difference_in_changes_between_members_as_percent_of_their_mean_size": 84.6}, "RPBE against r²SCAN+rVV10": {"on_each_member's_sign": {"agree": 2, "disagree": 0}, "on_each_pair's_order": {"agree": 0, "disagree": 1}, "mean_difference": 0.345, "mean_absolute_difference_as_percent_of_the_mean_size": 10.8, "mean_absolute_difference_in_changes_between_members_as_percent_of_their_mean_size": 130.8}, "ωB97M-V on a cluster against r²SCAN+rVV10": {"on_each_member's_sign": {"agree": 2, "disagree": 0}, "on_each_pair's_order": {"agree": 1, "disagree": 0}, "mean_difference": 0.17, "mean_absolute_difference_as_percent_of_the_mean_size": 5.3, "mean_absolute_difference_in_changes_between_members_as_percent_of_their_mean_size": 0.0}}}]}